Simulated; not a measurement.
{"formula": "Sr3Ir2As4", "space_group": "C2/m", "property": "relaxed structure and formation energy", "method": {"name": "r²SCAN", "program": "dft", "known_error": "On compounds other than oxides and halides in our tests, it missed measured formation enthalpies by 0.06 eV per atom and volumes by 1.6% on average. Its competing phases and elements may have used any of our builds. Put on one zero, their energies agreed within 0.13 meV per atom in nine of ten, but about one magnetic run in fifty ended in another state."}, "notes": ["A learned potential took the relaxation's first steps, and DFT finished it. No distortion of lower symmetry was looked for, except any that an order of spins or orbitals brings, so the crystal may be unstable against one.", "The values with spin–orbit coupling rest on a further run, with no atom moved. All the others leave it out.", "The hull is built from a list of measured and predicted phases of these elements, in the same method. Most of those were relaxed by a learned potential and then loosely by DFT, which in a few left the potential's cell as it was.", "In our tests the cohesive energies of 22 transition metals missed by 0.4 eV per atom on average, and a compound carries its elements' errors in proportion.", "The states at the Fermi level are averaged over about 0.1 eV.", "A label such as Sr1 counts that element's sites, in the structure's order.", "The formation energy is relative to fcc Sr (ferromagnetic in r²SCAN, unlike the real metal; the moments lower that metal by about 8 meV per Sr atom), fcc Ir and black As (not its usual form).", "Our list of phases has no other structure of this formula, so none was compared."], "values": {"formation_energy_eV_per_atom": -0.891, "energy_above_hull_meV_per_atom": 85, "cohesive_energy_eV_per_atom": 4.35, "band_gap_eV": 0.0, "states_at_fermi_level_per_eV_per_atom": 0.38, "unenhanced_sommerfeld_coefficient_mJ_per_K2_per_mol_of_atoms": 0.91, "density_g_per_cm3": 7.36, "volume_Å3_per_atom": 23.74, "magnetic_order": "none", "formation_energy_with_spin_orbit_eV_per_atom": -0.885, "band_gap_with_spin_orbit_eV": 0.0, "states_at_fermi_level_with_spin_orbit_per_eV_per_atom": 0.39, "dimensions_of_bonding": 3, "is_polar": false, "nearest_neighbours_Å": {"Ir–As": 2.43, "Sr–As": 3.05}, "neighbours": {"Sr1": "6 As (4 at 3.11 and 2 at 3.20 Å) [SrAs₆ octahedron, angles 76 to 104°]", "Sr2": "7 As at 3.05 to 3.51 Å and 3 Ir at 3.43 Å [1 more As at 3.77 Å]", "Ir": "4 As (1 at 2.43, 2 at 2.45 and 1 at 2.48 Å) and 2 Ir at 2.98 Å [IrAs₄ tetrahedron, angles 104 to 125°]", "As1": "3 Ir (1 at 2.43 and 2 at 2.45 Å) and 5 Sr (1 at 3.20, 2 at 3.33 and 2 at 3.51 Å)", "As2": "1 Ir at 2.48 Å and 5 Sr (2 at 3.05, 2 at 3.11 and 1 at 3.21 Å)"}, "shortest_distances_of_other_pairs_Å": {"Sr–Sr": 3.69}, "lowest_mixture_of_other_formulas": [{"formula": "SrIr2As2", "space_group": "P3_221", "share_of_atoms": 0.556, "formation_energy_eV_per_atom": -0.725, "structure_is_by_analogy": true}, {"formula": "SrAs", "space_group": "P-62m", "share_of_atoms": 0.444, "formation_energy_eV_per_atom": -1.291, "structure_is_from": "the Materials Project"}], "energy_above_that_mixture_meV_per_atom": 85}, "structure": {"cell": {"a": 12.092, "b": 4.351, "c": 8.888, "beta": 113.95}, "sites": [["Sr", "2a", 0, 0, 0], ["Sr", "4i", 0.3802, 0, 0.2897], ["Ir", "4i", 0.3052, 0, 0.6224], ["As", "4i", 0.1071, 0, 0.3933], ["As", "4i", 0.2996, 0, 0.8977]], "relaxed_in": "r²SCAN", "before_relaxation": {"source": "a calculated one from the Alexandria database", "space_group": "C2/m", "cell": {"a": 11.993, "b": 4.39, "c": 8.884, "beta": 112.89}, "sites": [["Sr", "2a", 0, 0, 0], ["Sr", "4i", 0.3808, 0, 0.2928], ["Ir", "4i", 0.3045, 0, 0.6232], ["As", "4i", 0.1056, 0, 0.3928], ["As", "4i", 0.2966, 0, 0.9013]]}}, "notes_on_the_results": {"notes": ["Through its 6 As, Sr1 shares edges with 8 Sr and 4 Ir, and corners with 8 Sr (Sr–As–Sr 138 to 163°) and 2 Ir. Through its 7 As, Sr2 shares faces with 3 Sr, edges with 7 Sr and 4 Ir, and corners with 4 Sr and 7 Ir. Through its 4 As, Ir shares edges with 6 Sr and 2 Ir, and corners with 8 Sr and 2 Ir (Ir–As–Ir 125°).", "No lower state came from starting with parallel or opposed spins."]}, "run_times": {"relaxation_and_ground_state": ["The learned potential PET-MAD, first guess at the structure, which DFT may not use (9 atoms): 11 s on 4 vCPUs (AMD EPYC).", "r²SCAN single point, 3 runs (9 atoms): from 10 s (192 k-points, light settings) to 11 s (180 k-points, light settings) on 4 vCPUs (AMD EPYC), summing to 32 s.", "r²SCAN single point, 8 runs: from 8 s (9 atoms, 480 k-points) to 18 s (18 atoms, 96 k-points, spin-polarised, light settings) on 16 vCPUs (AMD EPYC), summing to 97 s.", "r²SCAN relaxation (9 atoms, 225 k-points, 7 steps): 16 s on 16 vCPUs (AMD EPYC).", "r²SCAN single point with band energies (9 atoms, 240 k-points, bands at 282 k-points): 16 s on 16 vCPUs (AMD EPYC).", "r²SCAN single point with density of states (9 atoms, 108 k-points, 864-point k-mesh for the density of states): 10 s on 16 vCPUs (AMD EPYC).", "r²SCAN+SOC single point with density of states (9 atoms, 108 k-points, 864-point k-mesh for the density of states): 47 s on 16 vCPUs (AMD EPYC).", "Together these used 52 vCPU-minutes."]}}